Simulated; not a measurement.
{"formula": "ZrMnSi", "space_group": "P-62m", "property": "orbital make-up of the electronic states", "method": {"name": "r²SCAN, with Löwdin's projections of the states", "program": "our DFT code", "known_error": "In our tests on 61 crystals, our DFT code and VASP agreed within 0.05 eV on a centre and 1 point on a share nine times in ten, but another choice of orbitals often changes a share by 10 to 60% of itself, and typically moves a centre by 0.1 eV, or by 0.3 for an early metal's d and 0.7 for a metal's p."}, "notes": ["Our DFT code projects the states on free atoms' orbitals, made orthogonal by Löwdin's method, and our own script averages over energy, so counts and shares are approximate.", "A shell's centre is the mean energy of the middle 80% of its filled states, over all its element's atoms, and its marks are the means around their 10% and 90% points. Its count includes its share of the bonds, so a formally empty shell has one too.", "Energies are from the Fermi level, and states are counted down to −12 eV, or −17 for Zr 4d and Si 3p. A shell may have gaps between its marks, so its centre is a mean and needn't be a level. Weight in a distant band can pull a mark far out, and the centre too.", "Densities of states are of both spins, and are converged to about 5%, except beside narrow peaks and in dips. Those at the Fermi level are averaged over about 0.1 eV, so beside a steep edge they take in its tail.", "The rest of the states lies in shells that aren't named, such as most elements' outer s, or in no orbital, as between the atoms. Most metals' empty p shells aren't projected on, so their neighbours' counts and shares take in part of that weight.", "The remaining notes are on the crystal's structure and ground state.", "r²SCAN can give a metal moments that are too large, or that the real one lacks, and can choose the wrong order.", "r²SCAN's large moments on Mn made several metals' volumes over 5% too large in our tests."], "caution": "The crystal's structure or ground state is in some doubt; see the notes after the results.", "structure": {"cell": {"a": 6.693, "c": 3.783}, "sites": [["Zr", "3f", 0.4141, 0, 0], ["Mn", "3g", 0.7575, 0, 0.5], ["Si", "1a", 0, 0, 0], ["Si", "2d", "1/3", "2/3", 0.5]], "relaxed_in": "r²SCAN", "starting_structure": "a calculated one from the Open Quantum Materials Database"}, "values": {"filled_shells": {"Zr 4d": {"electrons_per_atom": 3.2, "centre_eV": -2.11, "lower_mark_eV": -5.8, "upper_mark_eV": -0.4}, "Mn 3d": {"electrons_per_atom": 5.7, "centre_eV": -2.5, "lower_mark_eV": -4.1, "upper_mark_eV": -0.7}, "Si 3p": {"electrons_per_atom": 3.2, "centre_eV": -3.07, "lower_mark_eV": -5.0, "upper_mark_eV": -1.1}}, "states_at_the_fermi_level_per_eV_per_atom": 0.4, "mean_states_per_eV_per_atom_in_ranges_from_the_fermi_level": {"−1.5 to 0 eV": 0.77, "−0.3 to 0 eV": 0.51, "0 to 0.3 eV": 0.3, "0 to 1.5 eV": 0.59}, "shares_at_the_fermi_level_percent": {"Zr 4d": 43, "Mn 3d": 32, "Si 3p": 19, "the rest": 6}, "states_at_the_fermi_level_per_eV_per_atom_of_its_element": {"Zr 4d": 0.52, "Mn 3d": 0.39, "Si 3p": 0.22}}, "ground_state": {"method": "r²SCAN", "program": "our DFT code", "energy_above_hull_meV_per_atom": 10, "magnetic_order": "ferromagnetic"}, "notes_on_the_results": {"notes": ["Within 1.5 eV of the Fermi level the density of states, per eV and atom and averaged over about 0.1 eV, is highest (1.17) at +1.00 eV. Within 1.5 eV of the Fermi level it is lowest (0.26) at +0.25 eV.", "The remaining notes are on the crystal's structure and ground state.", "The crystal lies 10 meV per atom above another structure of this formula, one from the Materials Project in space group Pnma."]}, "run_times": {"this_property": ["Our DFT code, r²SCAN single point with density of states (9 atoms, 324 k-points, 2,448-point k-mesh for the density of states, spin-polarised): 38 s on 16 vCPUs (AMD EPYC)."]}}